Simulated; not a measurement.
{"material": "amorphous La₃₆Hf₃₅Ta₂₉ oxide", "family": "amorphous high-κ oxides", "design": {"base": "Ta", "second": "Hf", "second_percent": 35, "third": "La", "third_percent": 36, "fourth": null, "fourth_percent": 0, "nitrogen": 0}, "nominal_atomic_percent": {"Hf": 11.8, "La": 12.14, "O": 66.27, "Ta": 9.78}, "method": "One cell of this glass, which learned potentials quenched from the melt and DFT then relaxed. One cell's values scatter about the glass's. Springs kept the hot anions from pairing. So fast a quench leaves more disorder than a real glass has, and the composition may really crystallise or unmix. VASP then calculated the cells in r²SCAN+rVV10 at one k-point, without spin. A cell counts as relaxed if no force is over 0.15 eV/Å. A learned potential proposes how the ions follow a strain or a field, and directions in which it slides are pinned. That can leave one cell's modulus a fifth too high. The moduli are Voigt's averages, an upper bound. Neighbours are counted within 1.32 times the cation's usual distance to its three nearest anions, and their means are over the cations. The mean bond length averages each kind of bond's median. The formation energy is from the elements' crystals and molecules, whose runs had their own cutoff and k-meshes, with no correction. The electrons' responses are plain r²SCAN's. The spectrum is of independent electrons on a finer mesh, with the empty bands raised by HSE06's shift. Tauc's line is fitted where α is 30,000 to 200,000 per cm, and no gap is given where it ends well below the cells' lowest transitions. The index is at 633 nm, from ε∞ in a finite field, with that spectrum's dispersion.", "check_against_measurements": {"summary": "Against measurements on dense films and bulk glasses of oxides and oxynitrides, this method's mean error, and its root-mean-square error in a change, were: density 1% low and 5% (45 cases); Young's modulus 18% low and 21% (29 cases); index 1% high and 3% (34 cases); dielectric constant κ 3% low and 37% (76 cases); Tauc gap 13% low and 23% (31 cases, and 1 with no value). Over amorphous materials of all sorts, they were 1% high and 2% for 50 bond lengths, and 1% high and 13% for 53 coordination numbers. No formation energy or thermal conductivity was compared.", "properties": {"density": {"bar": "met", "least_change_taken_as_resolved": "12%"}, "Young's modulus": {"bar": "missed, with an error in a change of 21% (23% among films), against a bar of 11% and 64% for predicting no change", "least_change_taken_as_resolved": "26%"}, "refractive index": {"bar": "missed, with an error in a change of 4.1% among films, against a bar of 3.5% and 19% for predicting no change", "least_change_taken_as_resolved": "7%"}, "dielectric constant κ": {"bar": "missed, with an error in a change of 37% (45% among films), against a bar of 15% and 90% for predicting no change", "least_change_taken_as_resolved": "57%"}, "Tauc gap": {"bar": "missed, with an error in a change of 23%, against a bar of 9% and 39% for predicting no change", "least_change_taken_as_resolved": "26%"}, "mean bond length": {"bar": "missed, with an error in a change of 2.7% among films, against a bar of 2% and 22% for predicting no change", "least_change_taken_as_resolved": "4%"}, "mean coordination number": {"bar": "missed, with an error in a change of 13% (15% among films), against a bar of 10% and 69% for predicting no change", "least_change_taken_as_resolved": "17%"}}}, "known_limit": "In the comparison with measurements, five of nine films with much La or Zr had a calculated κ of 1.6 to 1.8 times the measured one, though two of LaLuO₃ had a third too little. So a rise in κ that comes from adding either may not be real.", "atoms_in_the_cell": {"Hf": 12, "La": 13, "O": 66, "Ta": 9}, "density_g_per_cm3": 7.544, "youngs_modulus_gpa": 90.107, "mean_coordination": 6.147, "mean_bond_length_angstrom": 2.219, "formation_energy_ev_per_atom": -3.561, "static_dielectric_constant": 18.547, "refractive_index": 2.034, "tauc_gap_ev": 5.341, "bulk_modulus_gpa": 81.245, "shear_modulus_gpa": 34.257, "electronic_dielectric_constant": 4.011, "hse06_gap_between_levels_at_gamma_ev": 4.958, "failures": [], "structure_from_the_learned_potential": {"cubic_cell_side_angstrom": 11.421, "positions_angstrom": {"Hf": [[6.837, 7.321, 8.078], [2.796, 7.103, 6.681], [9.657, 5.432, 10.129], [1.733, 0.469, 10.283], [6.449, 7.36, 0.316], [9.233, 10.264, 7.92], [5.384, 4.605, 7.2], [9.314, 8.502, 11.018], [10.902, 7.108, 7.686], [10.976, 6.413, 4.49], [2.369, 0.879, 1.8], [1.065, 4.452, 1.76]], "La": [[2.232, 3.449, 8.183], [6.285, 1.551, 2.764], [8.741, 4.813, 6.624], [0.965, 8.493, 1.809], [6.39, 10.667, 11.037], [9.823, 0.309, 0.701], [5.131, 9.879, 6.301], [10.852, 2.398, 4.37], [1.23, 10.656, 7.145], [3.654, 8.614, 9.648], [7.334, 2.91, 10.634], [10.341, 2.166, 8.574], [6.906, 7.13, 4.018]], "O": [[3.787, 1.604, 3.174], [1.621, 2.618, 1.318], [6.296, 8.083, 9.848], [7.554, 9.114, 7.354], [5.106, 5.84, 11.379], [6.342, 5.352, 8.671], [8.91, 4.289, 0.343], [8.82, 3.991, 9.006], [8.107, 3.285, 3.188], [1.219, 2.005, 6.131], [2.861, 9.088, 6.64], [8.901, 6.61, 8.409], [5.149, 8.976, 4.161], [3.212, 6.373, 4.776], [5.59, 10.813, 2.039], [2.855, 9.895, 2.356], [1.328, 0.897, 3.684], [11.325, 5.206, 8.722], [9.3, 1.709, 10.483], [5.339, 7.377, 2.186], [9.891, 0.073, 3.118], [10.929, 0.011, 8.521], [3.51, 5.3, 7.273], [6.775, 3.291, 6.375], [7.384, 0.686, 4.72], [6.682, 6.099, 6.181], [8.795, 10.071, 9.944], [4.86, 7.731, 7.501], [1.933, 10.129, 9.388], [9.177, 6.156, 3.335], [3.335, 0.186, 5.727], [0.729, 6.318, 2.766], [3.705, 3.308, 5.402], [7.478, 0.985, 0.881], [0.853, 6.804, 6.092], [2.856, 1.042, 8.484], [2.483, 4.874, 10.047], [8.352, 6.704, 11.092], [1.737, 7.199, 8.522], [9.929, 10.718, 5.913], [11.017, 8.664, 3.901], [9.715, 6.946, 6.005], [4.615, 2.999, 8.213], [2.042, 7.461, 11.324], [5.651, 3.282, 1.108], [10.848, 9.024, 7.72], [8.089, 9.13, 4.051], [7.057, 5.648, 1.839], [3.217, 4.95, 2.063], [0.922, 2.225, 9.706], [10.638, 4.572, 5.176], [0.085, 5.218, 0.056], [10.644, 3.88, 2.405], [3.326, 0.604, 0.03], [7.65, 8.95, 0.774], [5.861, 1.285, 9.95], [10.449, 9.275, 0.947], [9.279, 2.424, 6.195], [10.781, 7.328, 10.051], [8.246, 0.64, 7.846], [4.848, 10.533, 8.798], [5.235, 4.748, 3.614], [0.815, 0.031, 0.652], [1.665, 3.799, 3.806], [5.741, 0.813, 6.887], [4.824, 8.94, 0.348]], "Ta": [[5.16, 4.969, 1.597], [7.558, 1.546, 6.315], [4.63, 9.283, 2.34], [2.673, 1.637, 4.859], [9.691, 9.991, 4.213], [1.248, 6.191, 10.179], [8.841, 4.627, 2.219], [4.755, 1.034, 8.486], [3.357, 4.688, 4.08]]}}, "structure_relaxed_by_dft": {"cubic_cell_side_angstrom": 11.344, "positions_angstrom": {"Hf": [[6.816, 7.272, 8.028], [2.803, 7.076, 6.611], [9.601, 5.374, 10.058], [1.54, 0.398, 10.103], [6.421, 7.288, 0.319], [9.194, 10.195, 7.93], [5.34, 4.566, 7.167], [9.261, 8.431, 10.995], [10.835, 7.066, 7.63], [10.912, 6.393, 4.46], [2.375, 0.85, 1.691], [1.053, 4.409, 1.72]], "La": [[2.196, 3.433, 8.124], [6.242, 1.575, 2.751], [8.676, 4.774, 6.547], [0.97, 8.479, 1.836], [6.365, 10.586, 10.98], [9.745, 0.344, 0.705], [5.137, 9.855, 6.252], [10.769, 2.349, 4.314], [1.254, 10.589, 7.01], [3.648, 8.538, 9.592], [7.237, 2.91, 10.511], [10.27, 2.141, 8.485], [6.872, 7.075, 3.983]], "O": [[3.762, 1.628, 3.102], [1.612, 2.596, 1.25], [6.309, 8.06, 9.786], [7.561, 9.08, 7.334], [5.056, 5.815, 11.246], [6.321, 5.32, 8.633], [8.846, 4.226, 0.326], [8.766, 3.959, 8.898], [8.052, 3.257, 3.223], [1.179, 1.951, 6.077], [2.864, 9.051, 6.491], [8.849, 6.567, 8.348], [5.152, 8.896, 4.141], [3.216, 6.367, 4.721], [5.563, 10.756, 2.036], [2.847, 9.875, 2.347], [1.318, 0.87, 3.6], [11.272, 5.173, 8.64], [9.197, 1.694, 10.377], [5.267, 7.28, 2.175], [9.801, 0.137, 3.137], [11.0, 11.34, 8.701], [3.479, 5.271, 7.222], [6.704, 3.251, 6.326], [7.259, 0.587, 4.731], [6.617, 6.059, 6.128], [8.746, 10.013, 9.936], [4.834, 7.693, 7.452], [1.962, 9.997, 9.224], [9.127, 6.132, 3.278], [3.364, 0.204, 5.649], [0.732, 6.276, 2.747], [3.674, 3.29, 5.397], [7.436, 1.017, 0.902], [0.856, 6.76, 6.044], [2.754, 1.015, 8.372], [2.48, 4.843, 10.016], [8.309, 6.632, 11.028], [1.754, 7.157, 8.458], [9.932, 10.737, 5.939], [10.987, 8.665, 3.948], [9.628, 6.918, 5.956], [4.591, 2.985, 8.224], [2.027, 7.432, 11.274], [5.591, 3.256, 1.056], [10.791, 8.986, 7.65], [8.064, 9.073, 4.115], [7.004, 5.594, 1.802], [3.166, 4.922, 2.037], [0.897, 2.268, 9.652], [10.566, 4.55, 5.128], [0.054, 5.197, 0.049], [10.567, 3.815, 2.367], [3.224, 0.556, 11.235], [7.604, 8.859, 0.839], [5.753, 1.265, 9.978], [10.357, 9.213, 1.02], [9.209, 2.387, 6.133], [10.706, 7.295, 9.975], [8.225, 0.644, 7.835], [4.826, 10.441, 8.75], [5.201, 4.665, 3.567], [0.78, 11.321, 0.635], [1.656, 3.729, 3.767], [5.702, 0.826, 6.94], [4.81, 8.868, 0.359]], "Ta": [[5.083, 4.943, 1.547], [7.489, 1.512, 6.288], [4.607, 9.216, 2.329], [2.648, 1.638, 4.778], [9.642, 9.974, 4.244], [1.248, 6.169, 10.112], [8.774, 4.583, 2.198], [4.652, 1.013, 8.508], [3.334, 4.657, 4.053]]}}, "run_times": ["melt and quench on the learned potential PET-MAD-S 1.6 (with VASP's single points, to correct its pressure), 6 runs (98 to 101 atoms): 7,842 to 12,665 s each on 4 vCPUs (AMD EPYC).", "r²SCAN+rVV10 relaxation in VASP, 6 runs (98 to 101 atoms): 483 to 2,988 s each on 16 vCPUs (AMD EPYC, Intel Xeon).", "r²SCAN response to a field in VASP, 4 runs (100 to 101 atoms): 2,156 to 4,226 s each on 16 vCPUs (AMD EPYC, Intel Xeon).", "r²SCAN+rVV10 force constants in VASP, 4 runs (100 to 101 atoms): 854 to 1,765 s each on 16 vCPUs (AMD EPYC, Intel Xeon).", "r²SCAN+rVV10 elastic constants in VASP, 6 runs (98 to 101 atoms): 1,495 to 2,175 s each on 16 vCPUs (AMD EPYC, Intel Xeon).", "HSE06 levels in VASP, 4 runs (100 to 101 atoms): 457 to 743 s each on 16 vCPUs (AMD EPYC).", "r²SCAN optical spectrum in VASP, 4 runs (100 to 101 atoms): 823 to 1,251 s each on 16 vCPUs (AMD EPYC, Intel Xeon).", "r²SCAN response to a field in VASP (again, by damped steps, as the Born charges had missed their sum rule) (100 atoms): 4,580 s on 16 vCPUs (AMD EPYC)."]}